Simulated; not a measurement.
{"formula": "BaBrCl", "space_group": "Pnma", "property": "shifts of the vibrations at Γ with pressure", "method": {"name": "harmonic modes at Γ, from force constants by displacements in r²SCAN+rVV10, in cells with 2% less and more volume, with the shape and atoms relaxed", "program": "The DFT code, with our own scripts for the modes and their slopes", "known_error": "In our tests on 14 insulators without moments, half of 62 measured slopes, all under 10 cm⁻¹ per GPa, were met within 0.4, and nine in ten within 1.1."}, "notes": ["A Grüneisen parameter is −d ln ν/d ln V, and a slope is that times the frequency over the bulk modulus, both at zero pressure and 0 K.", "Under 50 cm⁻¹ neither a Grüneisen parameter nor a slope counts as a value, since a small error in the forces can change them much.", "In our tests, two codes' Grüneisen parameters differed by up to 0.15 for lines above 170 cm⁻¹, and mostly by up to 0.4 for those from 90 to 150, and none under 90 was compared. For a line near 90 cm⁻¹ that pressure softens fast, they were −5.9 and −4.4.", "Polar modes are taken at their transverse frequencies.", "The remaining notes are on the crystal's structure and ground state.", "The gap of a halide in r²SCAN+rVV10 is typically 25 to 35% too narrow, by our tests."], "caution": "The crystal's structure or ground state is in some doubt; see the notes after the results.", "structure": {"cell": {"a": 7.928, "b": 4.918, "c": 9.944}, "sites": [["Ba", "4c", 0.23, 0.25, 0.1059], ["Br", "4c", 0.1432, 0.25, 0.4202], ["Cl", "4c", 0.5156, 0.25, 0.661]], "relaxed_in": "r²SCAN+rVV10", "starting_structure": "a calculated one from the Materials Project"}, "values": {"highest_mode_slope_cm-1_per_GPa": 0.5, "highest_mode_gruneisen_parameter": 0.1, "least_gruneisen_parameter_of_modes_from_50_cm-1": -0.5, "modes": [{"frequency_cm-1": 22, "symmetry": "Au", "allowed_in": "neither Raman nor infrared", "gruneisen_parameter": null, "slope_cm-1_per_GPa": null, "kinetic_energy_and_motion": "Ba 65%, Br 23%"}, {"frequency_cm-1": 24, "symmetry": "B1u", "allowed_in": "infrared", "gruneisen_parameter": null, "slope_cm-1_per_GPa": null, "kinetic_energy_and_motion": "Ba 47%, Br 33%, Cl 20%"}, {"frequency_cm-1": 45, "symmetry": "Ag", "allowed_in": "Raman", "gruneisen_parameter": null, "slope_cm-1_per_GPa": null, "kinetic_energy_and_motion": "Ba 61%, Br 31%"}, {"frequency_cm-1": 49, "symmetry": "B3g", "allowed_in": "Raman", "gruneisen_parameter": null, "slope_cm-1_per_GPa": null, "kinetic_energy_and_motion": "Ba 77%, Br 15%"}, {"frequency_cm-1": 55, "symmetry": "B3u", "allowed_in": "infrared", "gruneisen_parameter": 1.7, "slope_cm-1_per_GPa": 4.2, "kinetic_energy_and_motion": "Ba 49%, Cl 39%"}, {"frequency_cm-1": 57, "symmetry": "B1g", "allowed_in": "Raman", "gruneisen_parameter": 0.5, "slope_cm-1_per_GPa": 1.3, "kinetic_energy_and_motion": "Ba 81%, Br 18%"}, {"frequency_cm-1": 76, "symmetry": "Ag", "allowed_in": "Raman", "gruneisen_parameter": -0.5, "slope_cm-1_per_GPa": -1.9, "kinetic_energy_and_motion": "Ba 86%"}, {"frequency_cm-1": 78, "symmetry": "B2g", "allowed_in": "Raman", "gruneisen_parameter": 0.6, "slope_cm-1_per_GPa": 2.3, "kinetic_energy_and_motion": "Ba 60%, Br 23%, Cl 18%"}, {"frequency_cm-1": 97, "symmetry": "B1u", "allowed_in": "infrared", "gruneisen_parameter": 1.2, "slope_cm-1_per_GPa": 5.4, "kinetic_energy_and_motion": "Br 51%, Ba 43%; stretches Ba–Br"}, {"frequency_cm-1": 97, "symmetry": "Ag", "allowed_in": "Raman", "gruneisen_parameter": 0.9, "slope_cm-1_per_GPa": 3.8, "kinetic_energy_and_motion": "Br 61%, Cl 31%; stretches Ba–Br"}, {"frequency_cm-1": 102, "symmetry": "B2g", "allowed_in": "Raman", "gruneisen_parameter": 1.2, "slope_cm-1_per_GPa": 5.8, "kinetic_energy_and_motion": "Ba 46%, Br 40%; stretches Ba–Br"}, {"frequency_cm-1": 105, "symmetry": "Au", "allowed_in": "neither Raman nor infrared", "gruneisen_parameter": 2.4, "slope_cm-1_per_GPa": 11.8, "kinetic_energy_and_motion": "Br 73%, Cl 15%; stretches Ba–Br"}, {"frequency_cm-1": 107, "symmetry": "B3u", "allowed_in": "infrared", "gruneisen_parameter": 1.3, "slope_cm-1_per_GPa": 6.4, "kinetic_energy_and_motion": "Br 57%, Ba 28%; stretches Ba–Br"}, {"frequency_cm-1": 107, "symmetry": "B1g", "allowed_in": "Raman", "gruneisen_parameter": 1.4, "slope_cm-1_per_GPa": 6.9, "kinetic_energy_and_motion": "Br 55%, Cl 38%; stretches Ba–Br"}, {"frequency_cm-1": 109, "symmetry": "B2g", "allowed_in": "Raman", "gruneisen_parameter": 1.1, "slope_cm-1_per_GPa": 5.6, "kinetic_energy_and_motion": "Br 67%, Ba 30%; stretches Ba–Br"}, {"frequency_cm-1": 110, "symmetry": "B2u", "allowed_in": "infrared", "gruneisen_parameter": 1.7, "slope_cm-1_per_GPa": 8.8, "kinetic_energy_and_motion": "Br 51%, Ba 44%; stretches Ba–Br"}, {"frequency_cm-1": 114, "symmetry": "B3u", "allowed_in": "infrared", "gruneisen_parameter": 1.8, "slope_cm-1_per_GPa": 9.4, "kinetic_energy_and_motion": "Br 76%; stretches Ba–Br"}, {"frequency_cm-1": 118, "symmetry": "Ag", "allowed_in": "Raman", "gruneisen_parameter": 0.7, "slope_cm-1_per_GPa": 3.9, "kinetic_energy_and_motion": "Cl 66%, Br 18%, Ba 16%; stretches Ba–Cl"}, {"frequency_cm-1": 119, "symmetry": "B1u", "allowed_in": "infrared", "gruneisen_parameter": 0.2, "slope_cm-1_per_GPa": 1.0, "kinetic_energy_and_motion": "Cl 64%, Ba 24%; stretches Ba–Cl"}, {"frequency_cm-1": 120, "symmetry": "B3g", "allowed_in": "Raman", "gruneisen_parameter": 1.8, "slope_cm-1_per_GPa": 9.8, "kinetic_energy_and_motion": "Br 79%; stretches Ba–Br"}, {"frequency_cm-1": 121, "symmetry": "B2g", "allowed_in": "Raman", "gruneisen_parameter": 1.3, "slope_cm-1_per_GPa": 7.1, "kinetic_energy_and_motion": "Ba 37%, Br 32%, Cl 31%; stretches Ba–Br"}, {"frequency_cm-1": 130, "symmetry": "B2u", "allowed_in": "infrared", "gruneisen_parameter": 0.9, "slope_cm-1_per_GPa": 5.4, "kinetic_energy_and_motion": "Cl 81%, Br 17%; stretches Ba–Cl"}, {"frequency_cm-1": 132, "symmetry": "Au", "allowed_in": "neither Raman nor infrared", "gruneisen_parameter": 0.6, "slope_cm-1_per_GPa": 3.7, "kinetic_energy_and_motion": "Cl 73%, Ba 23%; stretches Ba–Cl"}, {"frequency_cm-1": 135, "symmetry": "Ag", "allowed_in": "Raman", "gruneisen_parameter": 2.0, "slope_cm-1_per_GPa": 12.5, "kinetic_energy_and_motion": "Br 66%, Ba 20%; stretches Ba–Br"}, {"frequency_cm-1": 136, "symmetry": "B3u", "allowed_in": "infrared", "gruneisen_parameter": 0.5, "slope_cm-1_per_GPa": 3.2, "kinetic_energy_and_motion": "Cl 59%, Ba 40%; stretches Ba–Cl"}, {"frequency_cm-1": 137, "symmetry": "B3g", "allowed_in": "Raman", "gruneisen_parameter": 0.6, "slope_cm-1_per_GPa": 3.5, "kinetic_energy_and_motion": "Cl 79%; stretches Ba–Cl"}, {"frequency_cm-1": 138, "symmetry": "B1u", "allowed_in": "infrared", "gruneisen_parameter": 2.0, "slope_cm-1_per_GPa": 12.6, "kinetic_energy_and_motion": "Br 66%, Ba 26%; stretches Ba–Br"}, {"frequency_cm-1": 143, "symmetry": "B1g", "allowed_in": "Raman", "gruneisen_parameter": 0.9, "slope_cm-1_per_GPa": 6.3, "kinetic_energy_and_motion": "Cl 61%, Br 28%; stretches Ba–Cl"}, {"frequency_cm-1": 147, "symmetry": "B2g", "allowed_in": "Raman", "gruneisen_parameter": 1.1, "slope_cm-1_per_GPa": 7.7, "kinetic_energy_and_motion": "Cl 45%, Br 31%, Ba 23%"}, {"frequency_cm-1": 149, "symmetry": "Ag", "allowed_in": "Raman", "gruneisen_parameter": 0.2, "slope_cm-1_per_GPa": 1.6, "kinetic_energy_and_motion": "Cl 76%; stretches Ba–Cl"}, {"frequency_cm-1": 151, "symmetry": "B2g", "allowed_in": "Raman", "gruneisen_parameter": 0.2, "slope_cm-1_per_GPa": 1.7, "kinetic_energy_and_motion": "Cl 88%; stretches Ba–Cl"}, {"frequency_cm-1": 164, "symmetry": "B1u", "allowed_in": "infrared", "gruneisen_parameter": 0.3, "slope_cm-1_per_GPa": 2.3, "kinetic_energy_and_motion": "Cl 89%; stretches Ba–Cl"}, {"frequency_cm-1": 164, "symmetry": "B3u", "allowed_in": "infrared", "gruneisen_parameter": 0.1, "slope_cm-1_per_GPa": 0.5, "kinetic_energy_and_motion": "Cl 63%, Br 21%, Ba 16%; stretches Ba–Cl"}], "bulk_modulus_GPa": 22, "percent_change_of_axes_for_1_percent_of_volume": {"a": 0.38, "b": 0.3, "c": 0.32}}, "ground_state": {"method": "r²SCAN+rVV10", "program": "dft", "energy_above_hull_meV_per_atom": 82, "magnetic_order": "none"}, "notes_on_the_results": {"notes": ["A separate calculation of its harmonic spectrum, by frozen waves, found no imaginary mode at its own wavevectors.", "The remaining notes are on the crystal's structure and ground state.", "The crystal lies 82 meV per atom above another structure of this formula, one from the Materials Project in space group Pnma too but with its atoms arranged differently."]}, "run_times": {"this_property": ["r²SCAN+rVV10 relaxation in a fixed cell, 8 runs (12 atoms, 108 k-points): from 8 s (1 step) to 17 s (4 steps) on 16 vCPUs (AMD EPYC), summing to 91 s.", "r²SCAN+rVV10 finite-difference Γ-point phonons with their ground state, 3 runs (12 atoms, 45 k-points): 49 to 69 s each on 16 vCPUs (Intel Xeon), summing to 3.0 min.", "Together these used 73 vCPU-minutes."]}}